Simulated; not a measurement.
{"formula": "CsRuBr6", "space_group": "F-43m", "property": "refractive index and optical absorption", "method": {"name": "r²SCAN+rVV10 by independent particles, moved to HSE06's gap, without excitons, local fields, phonons or spin–orbit coupling", "program": "dft", "known_error": "We have no test on magnets, and in our tests on 54 other crystals with direct gaps over 1.2 eV, it missed the refractive index measured below the gap by 3% on average."}, "notes": ["The onsets share the error of HSE06's gap. In our one test on a magnet of a 4d or 5d metal HSE06's gap was about 2 eV wider than the measured one, and in 44 magnetic insulators of 3d metals it missed by 0.7 eV on average.", "The remaining notes are on the crystal's structure and ground state.", "Without a U, the gap in r²SCAN+rVV10 of a compound with moments on an open d shell can be several times too narrow.", "r²SCAN+rVV10 can choose the wrong magnetic order, or give one to a crystal that really has none."], "caution": "Some of these results are doubtful; see the notes after them.", "structure": {"cell": {"a": 10.409}, "sites": [["Cs", "4a", 0, 0, 0], ["Ru", "4c", 0.25, 0.25, 0.25], ["Br", "24g", 0.0125, 0.25, 0.25]], "relaxed_in": "r²SCAN+rVV10", "starting_structure": "a calculated one, made by putting other elements into a structure from the Materials Project or the Crystallography Open Database and relaxing it with the learned potential PET-OMat"}, "values": {"refractive_index_at_long_wavelengths": 2.52, "electronic_permittivity": 6.33, "refractive_index_at_589_nm": 1.87, "abbe_number": null, "onset_of_direct_absorption_at_1_per_μm_eV": 1.25, "onset_above_band_gap_eV": 0.3, "onset_of_direct_absorption_at_10_per_μm_eV": 1.48, "direct_absorption_at_589_nm_per_μm": 31, "efficiency_of_an_ideal_solar_cell_0.5_μm_thick_by_direct_absorption_percent": 25.4}, "ground_state": {"method": "r²SCAN+rVV10", "program": "dft", "energy_above_hull_meV_per_atom": 53, "magnetic_order": "antiferromagnetic"}, "notes_on_the_results": {"notes": ["Every transition is moved up by 0.67 eV, which makes the least direct gap 0.95 eV, as in HSE06. That is also its band gap.", "The transition across r²SCAN+rVV10's least direct gap is forbidden or nearly so: its Kane energy 2|p|²/m is under 0.01 eV. The first transition at that point whose mean Kane energy is 1 eV or more lies 2.59 eV higher.", "Some polarisation reaches 1 per μm at 1.14 eV, and at 1.33 eV all of them do, a spread of 0.19 eV.", "Up to 8 eV, the mean ε₂, smoothed by 0.1 eV, has 5 peaks, of which the lowest in energy and the most prominent are 11 at 1.8 eV, 5.2 at 3.8 eV, 4.7 at 5.1 eV and 3.9 at 5.7 eV.", "Light of 589 nm lies above the direct gap, so the index there is the real part of a complex one, which we haven't tested and which can change fast with the wavelength. The mean index doesn't rise from 656 nm to 486, where it is 2.07 and 1.59, so it has no Abbe number.", "Sunlight (AM1.5G) offers 50.8 mA/cm² above the band gap of 0.95 eV, of which a film 500 nm thick on a mirror, with no reflection at its front, absorbs 41.8. With only the radiative loss of a perfect absorber with that gap, a film's efficiency would be 25.4%. That is as uncertain as the absorption near the edge.", "The shift exceeds the gap that it corrects, so the strength of the absorption near the edge is uncertain. Where that absorption is strong, the index is uncertain too, even at long wavelengths. In a magnet one shift for all transitions is crude, and those within an ion's own shell, which colour many such crystals, are missing. Its magnetic order, with its orbitals, has less symmetry than the given structure, and so adds to any difference between polarisations. Domains, or warmth, would average that part out.", "The order of its spins splits polarisations that the given structure makes alike, so the spread of the onsets is unsure, and the birefringence may owe something to that order.", "The remaining notes are on the crystal's structure and ground state.", "In its magnetic order, a distortion strains the crystal by up to 0.8% and shifts atoms by up to 0.02 Å, which is averaged out in the structure that is given.", "The ground state leaves out spin–orbit coupling, which is strong on Ru, and can change or remove the moments, and with them the order and any gap."]}, "run_times": {"this_property": ["HSE06 single point with band energies, 2 runs (16 atoms, 18 k-points, spin-polarised): 48 s (bands at 5 k-points) and 86 s (bands at 4 k-points) on 16 vCPUs.", "HSE06 single point with band energies (16 atoms, 18 k-points, bands at 4 k-points, spin-polarised): 52 s on 32 vCPUs (Intel Xeon).", "PBEsol+U single point, 4 runs (16 atoms, 4 k-points, spin-polarised): 7 to 12 s each on 4 vCPUs, summing to 37 s.", "PBEsol+U search for the lowest filling of the orbitals (16 atoms, 4 k-points, spin-polarised, light settings): 6 s on 4 vCPUs (AMD EPYC).", "r²SCAN+rVV10 single point with independent-particle optics (16 atoms, 64 k-points, 173 bands, k·p interpolation between the k-points, spin-polarised): 45 s on 16 vCPUs (AMD EPYC).", "r²SCAN+rVV10 single point with independent-particle optics (16 atoms, 64 k-points, 1 k-point for the optics, 32 empty bands, spin-polarised): 32 s on 16 vCPUs (AMD EPYC).", "Together these used 87 vCPU-minutes."]}}